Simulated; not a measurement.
{"formula": "URu2Rh", "space_group": "P4/mmm", "property": "plasma frequency and Fermi velocity", "method": {"name": "r²SCAN", "program": "The DFT code and BoltzTraP2 26.3.1", "known_error": "In our tests on 28 metals, its plasma frequencies missed the measured ones by 13% in the median and were mostly too high, most of all in the magnets Fe and FeSn, at 1.7 and 2.6 times the measured."}, "notes": ["BoltzTraP2 interpolated the bands from 294 irreducible k-points. The sums over the Fermi surface are at 300 K, without spin–orbit coupling. The plasma frequency is Drude's, unscreened. All electrons are taken to have one mean free path λ, which isn't calculated. Correlations that make electrons heavier are left out.", "In reality an actinide's 5f bands are much changed by spin–orbit coupling and by correlation, which are left out, so these figures are only a rough guide wherever those bands reach the Fermi level.", "The remaining notes are on the crystal's structure and ground state.", "DFT can miss strong correlation in the 5f bands of uranium, so the real states at the Fermi level may be quite different."], "values": {"plasma_frequency_eV": 5.59, "rms_fermi_velocity_1e5_m_per_s": 5.21, "resistivity_times_mean_free_path_1e-16_ohm_m2": 8.64, "lowest_plasma_frequency_eV": 5.21, "highest_plasma_frequency_eV": 5.78, "resistivity_times_mean_free_path_along_best_axis_1e-16_ohm_m2": 7.98, "resistivity_times_mean_free_path_along_worst_axis_1e-16_ohm_m2": 10.4}, "structure": {"cell": {"a": 4.008, "c": 3.898}, "sites": [["U", "1a", 0, 0, 0], ["Ru", "2e", 0, 0.5, 0.5], ["Rh", "1c", 0.5, 0.5, 0]], "relaxed_in": "r²SCAN", "starting_structure": "a calculated one from the Materials Project"}, "ground_state": {"method": "r²SCAN", "program": "dft", "energy_above_hull_meV_per_atom": 0, "magnetic_order": "none"}, "notes_on_the_results": {"notes": ["The plasma frequency is 5.78 eV in the ab plane and 5.21 along c, with a root mean square of 5.59. On their own k-mesh, these sums have 0.69 states per eV and atom at the Fermi level.", "The resistivity times λ is 7.98 × 10⁻¹⁶ Ω m² in the ab plane and 10.4 along c, with a harmonic mean of 8.64."]}, "run_times": {"this_property": ["r²SCAN single point with band energies, 3 runs (4 atoms, 686 k-points): from 7 s (bands at 120 k-points) to 8 s (bands at 320 k-points) on 4 vCPUs (AMD EPYC), summing to 23 s.", "BoltzTraP2, band interpolation and Boltzmann transport, 2 runs (4 atoms, 8 bands): 6 s (120 irreducible k-points) and 7 s (294 irreducible k-points) on 4 vCPUs (AMD EPYC).", "Together these used 2.4 vCPU-minutes."]}}